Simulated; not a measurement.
{"formula": "Ag4BrCl2F", "space_group": "Pmn2_1", "property": "electric field gradients and quadrupole couplings", "method": {"name": "r²SCAN+rVV10", "program": "dft", "known_error": "In our tests on 74 crystals, 83 quadrupole couplings of various elements lay typically 10% from the measured ones, and within 25% four times in five, though small ones can be far off."}, "notes": ["The gradients are for atoms at rest. Vzz is the tensor's principal value of largest size. A coupling is the size of eQVzz/h, for the isotope's tabulated quadrupole moment Q (Stone, IAEA, INDC(NDS)-0833, 2021). A site's number counts its element's sites in the structure's order.", "The remaining notes are on the crystal's structure and ground state.", "r²SCAN+rVV10 puts Cu's and Ag's filled d levels too high, so such a compound's gap is typically 1 to 2 eV too narrow, and can close."], "caution": "Some of these results are doubtful; see the notes after them.", "values": {"sites": {"Ag1": {"Vzz_1e21_V_per_m2": 10.4, "asymmetry": 0.27}, "Ag2": {"Vzz_1e21_V_per_m2": -12.8, "asymmetry": 0.4}, "Ag3": {"Vzz_1e21_V_per_m2": 5.16, "asymmetry": 0.62}, "Br": {"Vzz_1e21_V_per_m2": -9.75, "asymmetry": 0.13, "isotope": "79Br", "quadrupole_coupling_size_MHz": 72.8, "highest_NQR_line_MHz": 36.5}, "Cl": {"Vzz_1e21_V_per_m2": 6.94, "asymmetry": 0.89, "Vzz_axis": "at 32° to its shortest bond (to Ag)", "isotope": "35Cl", "quadrupole_coupling_size_MHz": 13.7, "highest_NQR_line_MHz": 7.7}, "F": {"Vzz_1e21_V_per_m2": -3.75, "asymmetry": 0.8}}}, "structure": {"cell": {"a": 8.046, "b": 7.638, "c": 5.467}, "sites": [["Ag", "2a", 0, 0.0353, 0.0159], ["Ag", "2a", 0, 0.6517, 0.5], ["Ag", "4b", 0.2903, 0.6741, 1.0143], ["Br", "2a", 0, 0.0492, 0.5175], ["Cl", "4b", 0.2002, 0.3367, 0.0166], ["F", "2a", 0, 0.7363, 0.0298]], "relaxed_in": "r²SCAN+rVV10", "starting_structure": "a calculated one from the Alexandria database"}, "ground_state": {"method": "r²SCAN+rVV10", "program": "dft", "energy_above_hull_meV_per_atom": 55, "magnetic_order": "none"}, "notes_on_the_results": {"notes": ["By Löwdin's projections, Cl's p orbital along the axis of Vzz holds 1.78 electrons, and the two across it 1.88 each on average. These counts move charge from anions to cations, so they compare only between sites with like neighbours, and to about 0.03 electron. In our tests an imbalance of under 0.2 electron followed the gradient poorly.", "Where the asymmetry is near 1, Vzz's sign and axis say little.", "The remaining notes are on the crystal's structure and ground state.", "The crystal's relaxation moved far from the starting structure."]}, "run_times": {"this_property": ["r²SCAN+rVV10 single point with electric field gradients (16 atoms, 120 k-points): 19 s on 16 vCPUs (Intel Xeon).", "r²SCAN+rVV10 single point (16 atoms, 120 k-points): 17 s on 16 vCPUs (Intel Xeon).", "Together these used 9.6 vCPU-minutes."]}}